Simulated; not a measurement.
{"formula": "ScSe", "space_group": "Fm-3m", "property": "surface energy and work function", "of": {"face": "(1 1 1)", "termination": "half a plane of Sc, with Se at 1.58 Å beneath it as cut"}, "method": {"name": "r²SCAN on a slab", "program": "dft", "known_error": "In our r²SCAN tests, work functions were 0.2 eV too low on average and up to 0.7 (37 faces of 16 crystals), and five elements' mean surface energies within 21% of measurement; compounds' are untested."}, "notes": ["The surface stress is rough: in our test on one face of a metal, it went from 0.8 to 1.9 N/m with the mesh and the thickness.", "The cut leaves half of one plane on each side, and a face that ends in a whole plane can have very different values.", "The cut breaks 23.2 Sc–Se (2.73 Å) bonds per nm², for the two new faces together.", "The slab is bare and stoichiometric. A learned potential (PET-OMat) chose its cut and starting positions, from which r²SCAN relaxed it. A reconstruction may have been missed, and no other thickness was tried.", "The remaining notes are on the crystal's structure and ground state.", "A real form can lie above another if it is made at high pressure or temperature. DFT can also misrank two forms, as r²SCAN puts rutile above anatase, and hcp Co above bcc."], "caution": "The crystal's structure or ground state is in some doubt; see the notes after the results.", "structure": {"cell": {"a": 5.46}, "sites": [["Sc", "4a", 0, 0, 0], ["Se", "4b", 0.5, 0.5, 0.5]], "relaxed_in": "r²SCAN", "starting_structure": "a measured one from the Crystallography Open Database", "slab": {"atoms": 20, "thickness_A": 15.8, "surface_cell": {"a": 3.86, "b": 6.69, "gamma": 90.0}}}, "values": {"surface_energy_J_per_m2": 1.2, "work_function_eV": 3.08, "tensile_surface_stress_averaged_over_directions_N_per_m": 0.0, "outer_atoms_move_out_from_slab_middle_A": {"Sc": -0.42}}, "ground_state": {"method": "r²SCAN", "program": "dft", "energy_above_hull_meV_per_atom": 33, "magnetic_order": "none"}, "notes_on_the_results": {"notes": ["Another cut of this face gives 1.02 J/m².", "The remaining notes are on the crystal's structure and ground state.", "The crystal lies 33 meV per atom above another structure of this formula, one built by analogy with a form of ScTe, in space group P6_3/mmc."]}, "run_times": {"this_property": ["The learned potential PET-OMat, screening and relaxations of candidate slabs, 3 runs (at most 112 atoms): from 18 s (1 face) to 31 s (7 faces) on 16 vCPUs (AMD EPYC), summing to 70 s.", "r²SCAN relaxation in a fixed cell, 5 runs (cell with vacuum): from 17 s (12 atoms, 100 k-points, 5 steps) to 4.2 min (32 atoms, 35 k-points, 6 steps) on 16 vCPUs (AMD EPYC), summing to 7.5 min.", "r²SCAN single point, 5 runs: from 20 s (2 atoms, 4,760 k-points) to 82 s (4 atoms, 2,380 k-points) on 4 vCPUs, summing to 3.3 min.", "r²SCAN single point, 4 runs (cell with vacuum): from 24 s (16 atoms, 140 k-points) to 94 s (32 atoms, 70 k-points) on 16 vCPUs, summing to 2.9 min.", "Together these used 3.3 vCPU-hours.", "These runs were for 5 cuts of its faces together."]}}